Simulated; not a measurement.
{"formula": "Nb2FeRh5", "space_group": "Pbam", "property": "Bader charges", "method": {"name": "r²SCAN, with Bader's analysis of the density", "program": "our DFT code", "known_error": "In our tests on over 100 crystals, our DFT code's and VASP's mean charges of an element differed by 0.01 e in the median, and by about 0.3 e at most, in perchlorates, where our DFT code's match a calculation with all the electrons."}, "notes": ["Sites are numbered by element in the order of the structure's list, and are given only where an element's atoms differ by 0.05 e or more.", "A Bader charge is not an oxidation state: in a salt it's usually smaller, and in an alloy it also counts how the atoms share the space.", "Our own script averages the atoms' charges, and gives any maximum of the density on a bond between two like atoms of a non-metal or metalloid to those atoms.", "Electrons between the atoms, as in an electride, count as an atom's unless the density has a maximum there.", "The remaining notes are on the crystal's structure and ground state.", "r²SCAN puts the magnetic metals Cr, Fe and Co too low in energy beside many of their compounds, so one that has been made can seem unstable, most of all where that element is among its competing phases.", "r²SCAN can give a metal moments that are too large, or that the real one lacks, and can choose the wrong order."], "structure": {"cell": {"a": 5.436, "b": 10.847, "c": 3.895}, "sites": [["Nb", "4g", 0.2334, 0.3724, 0], ["Fe", "2b", 0, 0, 0.5], ["Rh", "2d", 0, 0.5, 0.5], ["Rh", "4g", 0.2337, 0.1207, 0], ["Rh", "4h", 0.0218, 0.7527, 0.5]], "relaxed_in": "r²SCAN", "starting_structure": "a calculated one from the Alexandria database"}, "values": {"mean_charges_e": {"Nb": 1.43, "Fe": 0.33, "Rh": -0.64}, "charges_of_unlike_sites_e": {"Rh1": -0.66, "Rh2": -0.67, "Rh3": -0.59}, "mean_basin_volumes_Å3": {"Nb": 12.2, "Fe": 11.3, "Rh": 15.8}}, "ground_state": {"method": "r²SCAN", "program": "our DFT code", "energy_above_hull_meV_per_atom": 4, "magnetic_order": "antiferromagnetic"}, "run_times": {"this_property": ["Our DFT code, r²SCAN single point with Bader charges (32 atoms, 224 k-points, spin-polarised): 6.0 min on 16 vCPUs (Intel Xeon)."]}}